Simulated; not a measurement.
{"formula": "C11H17NO5", "space_group": "P2_1", "property": "electric field gradients and quadrupole couplings", "method": {"name": "r²SCAN+rVV10", "program": "dft", "known_error": "In our tests on 74 crystals, 83 quadrupole couplings of various elements lay typically 10% from the measured ones, and within 25% four times in five, though small ones can be far off."}, "notes": ["The gradients are for atoms at rest. Vzz is the tensor's principal value of largest size. A coupling is the size of eQVzz/h, for the isotope's tabulated quadrupole moment Q (Stone, IAEA, INDC(NDS)-0833, 2021). A site's number counts its element's sites in the structure's order.", "Our tests had no ²H, and no ¹⁴N in a molecule. Where water or a CH₃, NH₃ or NH₄ group turns, a measured coupling is an average, and can be far smaller.", "The remaining notes are on the crystal's structure and ground state.", "In a crystal of molecules, the gap in r²SCAN+rVV10 was typically 35 to 45% narrower than by G₀W₀ in our tests."], "caution": "Some of these results are doubtful; see the notes after them.", "values": {"sites": {"C1": {"Vzz_1e21_V_per_m2": 2.13, "asymmetry": 0.67}, "C2": {"Vzz_1e21_V_per_m2": 4.44, "asymmetry": 0.05}, "C3": {"Vzz_1e21_V_per_m2": -3.94, "asymmetry": 0.04}, "C4": {"Vzz_1e21_V_per_m2": 0.85, "asymmetry": 0.43}, "C5": {"Vzz_1e21_V_per_m2": 3.01, "asymmetry": 0.46}, "C6": {"Vzz_1e21_V_per_m2": -3.56, "asymmetry": 0.88}, "C7": {"Vzz_1e21_V_per_m2": -3.37, "asymmetry": 0.94}, "C8": {"Vzz_1e21_V_per_m2": 3.65, "asymmetry": 0.46}, "C9": {"Vzz_1e21_V_per_m2": 5.58, "asymmetry": 0.14}, "C10": {"Vzz_1e21_V_per_m2": 0.94, "asymmetry": 0.45}, "C11": {"Vzz_1e21_V_per_m2": 4.39, "asymmetry": 0.03}, "H1": {"Vzz_1e21_V_per_m2": 2.65, "asymmetry": 0.05, "isotope": "2H", "quadrupole_coupling_size_MHz": 0.183, "highest_NQR_line_MHz": 0.14}, "H2": {"Vzz_1e21_V_per_m2": 2.69, "asymmetry": 0.08, "isotope": "2H", "quadrupole_coupling_size_MHz": 0.186, "highest_NQR_line_MHz": 0.143}, "H3": {"Vzz_1e21_V_per_m2": 2.65, "asymmetry": 0.09, "isotope": "2H", "quadrupole_coupling_size_MHz": 0.183, "highest_NQR_line_MHz": 0.141}, "H4": {"Vzz_1e21_V_per_m2": 2.67, "asymmetry": 0.06, "isotope": "2H", "quadrupole_coupling_size_MHz": 0.184, "highest_NQR_line_MHz": 0.141}, "H5": {"Vzz_1e21_V_per_m2": 2.89, "asymmetry": 0.02, "isotope": "2H", "quadrupole_coupling_size_MHz": 0.2, "highest_NQR_line_MHz": 0.151}, "H6": {"Vzz_1e21_V_per_m2": 2.73, "asymmetry": 0.1, "isotope": "2H", "quadrupole_coupling_size_MHz": 0.188, "highest_NQR_line_MHz": 0.146}, "H7": {"Vzz_1e21_V_per_m2": 2.74, "asymmetry": 0.09, "isotope": "2H", "quadrupole_coupling_size_MHz": 0.189, "highest_NQR_line_MHz": 0.146}, "H8": {"Vzz_1e21_V_per_m2": 2.79, "asymmetry": 0.03, "isotope": "2H", "quadrupole_coupling_size_MHz": 0.193, "highest_NQR_line_MHz": 0.146}, "H9": {"Vzz_1e21_V_per_m2": 2.85, "asymmetry": 0.03, "isotope": "2H", "quadrupole_coupling_size_MHz": 0.197, "highest_NQR_line_MHz": 0.149}, "H10": {"Vzz_1e21_V_per_m2": 2.68, "asymmetry": 0.06, "isotope": "2H", "quadrupole_coupling_size_MHz": 0.185, "highest_NQR_line_MHz": 0.142}, "H11": {"Vzz_1e21_V_per_m2": 2.81, "asymmetry": 0.04, "isotope": "2H", "quadrupole_coupling_size_MHz": 0.195, "highest_NQR_line_MHz": 0.148}, "H12": {"Vzz_1e21_V_per_m2": 2.82, "asymmetry": 0.04, "isotope": "2H", "quadrupole_coupling_size_MHz": 0.195, "highest_NQR_line_MHz": 0.148}, "H13": {"Vzz_1e21_V_per_m2": 2.71, "asymmetry": 0.08, "isotope": "2H", "quadrupole_coupling_size_MHz": 0.187, "highest_NQR_line_MHz": 0.144}, "H14": {"Vzz_1e21_V_per_m2": 2.73, "asymmetry": 0.09, "isotope": "2H", "quadrupole_coupling_size_MHz": 0.189, "highest_NQR_line_MHz": 0.146}, "H15": {"Vzz_1e21_V_per_m2": 2.63, "asymmetry": 0.09, "isotope": "2H", "quadrupole_coupling_size_MHz": 0.182, "highest_NQR_line_MHz": 0.14}, "H16": {"Vzz_1e21_V_per_m2": 2.4, "asymmetry": 0.02, "isotope": "2H", "quadrupole_coupling_size_MHz": 0.166, "highest_NQR_line_MHz": 0.126}, "H17": {"Vzz_1e21_V_per_m2": 2.85, "asymmetry": 0.02, "isotope": "2H", "quadrupole_coupling_size_MHz": 0.197, "highest_NQR_line_MHz": 0.149}, "O1": {"Vzz_1e21_V_per_m2": 18.6, "asymmetry": 0.93, "isotope": "17O", "quadrupole_coupling_size_MHz": 11.5, "highest_NQR_line_MHz": 3.08}, "O2": {"Vzz_1e21_V_per_m2": -17.5, "asymmetry": 0.98, "isotope": "17O", "quadrupole_coupling_size_MHz": 10.9, "highest_NQR_line_MHz": 2.88}, "O3": {"Vzz_1e21_V_per_m2": 18.2, "asymmetry": 0.92, "isotope": "17O", "quadrupole_coupling_size_MHz": 11.2, "highest_NQR_line_MHz": 3.01}, "O4": {"Vzz_1e21_V_per_m2": -18.8, "asymmetry": 0.5, "isotope": "17O", "quadrupole_coupling_size_MHz": 11.7, "highest_NQR_line_MHz": 3.35}, "O5": {"Vzz_1e21_V_per_m2": 18.5, "asymmetry": 0.94, "isotope": "17O", "quadrupole_coupling_size_MHz": 11.4, "highest_NQR_line_MHz": 3.06}, "N": {"Vzz_1e21_V_per_m2": -7.96, "asymmetry": 0.09, "Vzz_axis": "towards a neighbouring C", "isotope": "14N", "quadrupole_coupling_size_MHz": 3.94, "highest_NQR_line_MHz": 3.04}}}, "structure": {"cell": {"a": 6.813, "b": 8.656, "c": 10.325, "beta": 104.17}, "sites": [["C", "2a", 0.0224, 0, 0.1087], ["C", "2a", 0.0395, 0.3609, 0.5762], ["C", "2a", 0.0655, 0.6128, 0.819], ["C", "2a", 0.2224, 0.5088, 0.2738], ["C", "2a", 0.2506, 0.9767, 0.1681], ["C", "2a", 0.2559, 0.7917, 0.3483], ["C", "2a", 0.3149, 0.6643, 0.2583], ["C", "2a", 0.3231, 0.8479, 0.0897], ["C", "2a", 0.3675, 0.1225, 0.1538], ["C", "2a", 0.372, 0.7775, 0.4928], ["C", "2a", 0.3851, 0.059, 0.7875], ["H", "2a", -0.0009, 0.5432, 0.9933], ["H", "2a", 0.0178, 0.9794, 0.4378], ["H", "2a", 0.0077, 0.3016, 0.4799], ["H", "2a", 0.0567, 0.3899, 0.8943], ["H", "2a", 0.0582, 0.515, 0.2468], ["H", "2a", 0.2023, 0.3629, 0.6193], ["H", "2a", 0.2361, 0.106, 0.7854], ["H", "2a", 0.2708, 0.4252, 0.2092], ["H", "2a", 0.272, 0.47, 0.3771], ["H", "2a", 0.2667, 0.8649, 0.9824], ["H", "2a", 0.319, 0.6772, 0.5384], ["H", "2a", 0.3474, 0.8809, 0.5469], ["H", "2a", 0.3694, 0.942, 0.7469], ["H", "2a", 0.4756, 0.0558, 0.8905], ["H", "2a", 0.4887, 0.8433, 0.1144], ["H", "2a", 0.5103, 0.1374, 0.2314], ["H", "2a", 0.4673, 0.2647, 0.5009], ["O", "2a", 0.0454, 0.7788, 0.3301], ["O", "2a", 0.2408, 0.7063, 0.121], ["O", "2a", 0.3062, 0.9424, 0.307], ["O", "2a", 0.3138, 0.2131, 0.0631], ["O", "2a", 0.4725, 0.1611, 0.7084], ["N", "2a", 0.134, 0.7048, 0.762]], "relaxed_in": "r²SCAN+rVV10", "starting_structure": "a measured one from the Crystallography Open Database"}, "ground_state": {"method": "r²SCAN+rVV10", "program": "dft", "energy_above_hull_meV_per_atom": 255, "magnetic_order": "none"}, "notes_on_the_results": {"notes": ["Among the atoms of N, Vzz lies along 2 different directions.", "By Löwdin's projections, N's p orbital along the axis of Vzz holds 1.49 electrons, and the two across it 1.12 each on average. These counts move charge from anions to cations, so they compare only between sites with like neighbours, and to about 0.03 electron. In our tests such counts followed large changes of a gradient, but not always those of about 10%.", "Where the asymmetry is near 1, Vzz's sign and axis say little.", "The remaining notes are on the crystal's structure and ground state.", "Its volume ends 5% smaller than in the measured structure from which it began. The calculation leaves out thermal and zero-point expansion."]}, "run_times": {"this_property": ["r²SCAN+rVV10 single point with electric field gradients (68 atoms, 72 k-points): 28 s on 16 vCPUs (Intel Xeon).", "r²SCAN+rVV10 single point (68 atoms, 72 k-points): 49 s on 16 vCPUs (Intel Xeon).", "Together these used 21 vCPU-minutes."]}}